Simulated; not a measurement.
{"formula": "SrZnAl3", "space_group": "I4mm", "property": "optical response and colour of a metal", "method": {"name": "r²SCAN", "program": "dft", "known_error": "In our tests on 21 metals, its reflectance near 633 nm missed the measured one by 4 percentage points in the median, but by 19 to 28 in copper, TiN and AuAl₂, and in an earlier test by 38 in VN."}, "notes": ["The spectrum is that of independent particles, without local fields or spin–orbit coupling. The free electrons' damping isn't calculated, but taken as 0.1 eV. The transitions between bands are smeared by 0.1 eV, and their lifetimes, which would smooth peaks and dips, are left out.", "A reflectance is a flat surface's at normal incidence, and the colour is that of its mirror reflection in daylight. They and ε are means over polarisations. The film is free-standing and has that mean ε, and the sunlight is AM1.5G. The sphere is far smaller than the wavelength, and a value for a range is a mean over photon energy. The dip is the lowest clear local minimum from 390 to 750 nm, and its place is only rough.", "The lowest plasmon is taken as the first energy at which ε₁ rises through zero with an ε₂ under 2, or under 5 if that zero is sharp. The strongest peak of energy loss can lie far higher. Over 8 eV ε₁ often grazes zero, so the plasmon can be many eV wide, and another zero could have counted. Its energy hasn't been tested against measurement."], "values": {"unscreened_plasma_energy_of_free_electrons_eV": 4.59, "least_unscreened_plasma_energy_over_polarisations_eV": 2.44, "polarisation_of_plasmon_and_onset": "across c", "lowest_plasmon_eV": 12.74, "interband_onset_eV": null, "reflectance_percent": {"450 nm": 60, "550 nm": 56, "633 nm": 58, "650 nm": 58}, "permittivity_at_633_nm": {"ε1": 3.6, "ε2": 29}, "dip_in_reflectance": {"wavelength_nm": 520, "reflectance_percent": 55}, "interband_ε2": {"0.5 eV": 27, "0.75 eV": 39, "1 eV": 23, "1.25 eV": 19, "1.5 eV": 21, "2 eV": 29, "3 eV": 21, "5 eV": 4.5}, "colour_CIELAB": {"L*": 80, "a*": 3, "b*": -2, "C*": 4}, "sunlight_absorbed_by_an_opaque_piece_percent": 41, "daylight_through_a_10_nm_film_percent": 17, "width_of_hyperbolic_range_eV": 0.0, "absorption_of_a_small_sphere_in_water_um2_per_um3": {"400 to 700 nm": 10, "700 to 1350 nm": 5.1}, "mean_interband_ε2_from_800_to_2500_nm": 27}, "structure": {"cell": {"a": 4.279, "c": 11.479}, "sites": [["Sr", "2a", 0, 0, 0], ["Zn", "2a", 0, 0, 0.3885], ["Al", "2a", 0, 0, 0.6127], ["Al", "4b", 0, 0.5, 0.2553]], "relaxed_in": "r²SCAN", "starting_structure": "a calculated one from the Alexandria database"}, "ground_state": {"method": "r²SCAN", "program": "dft", "energy_above_hull_meV_per_atom": 0, "magnetic_order": "none"}, "notes_on_the_results": {"notes": ["The free electrons' plasma energy is 4.59 eV (5.4 across c and 2.4 along c). The plasmon is given for light polarised across c, where the crystal conducts best. That polarisation's ε₁ first rises through zero at 1.28 eV, but with an ε₂ of 17 that is too damped to count as a plasmon. The lowest zero that is sharp, or has little loss, is the plasmon at 12.74 eV.", "Up to 8 eV, the mean ε₂ of the transitions between bands has local peaks of 41 at 0.7 eV and 29 at 1.9 eV. For light polarised across c, the ε₂ of the transitions between bands is already over 1 at 0.3 eV, the lowest energy that is looked at, so no onset is given. A clear window, in which it stays under 1 just above the plasmon, is looked for only where the plasmon lies under 5 eV.", "At 633 nm, depending on the polarisation, it reflects 60% across c and 56% along c, a contrast of 4 points.", "Between 0.5 and 5 eV, a small sphere of it in water absorbs with its most prominent peak at 1.24 eV, where its cross-section for each volume is 6.3 μm² per μm³ and ε is −2.2 + 17i for the polarisation that absorbs most. By 5 eV that cross-section has risen further, to 87. The sphere's plasmon needs ε₁ near −3.5 and a small ε₂.", "From 0.34 eV to 1.28 eV, ε₁ is negative for one polarisation and positive for another, and that is the widest of several such stretches. But to count as hyperbolic it has to be larger in size than ε₂ in both, and no such range is 0.05 eV wide. Within that stretch it comes nearest at 0.53 eV, where ε is −49 + 52i across c and 27 + 29i along c."]}, "run_times": {"this_property": ["r²SCAN single point with independent-particle optics (5 atoms, 576 k-points, 36 empty bands): 2.5 min on 4 vCPUs (AMD EPYC)."]}}